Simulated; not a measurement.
{"formula": "GeN2", "space_group": "Pa-3", "property": "point defect", "of": {"defect": "Si on N's site"}, "method": {"name": "HSE06 supercell at one k-point, with the atoms held where r²SCAN left them after a search in PBEsol, and corrected for its size", "program": "VASP 6.6.1, with our DFT code for the band gap and the permittivities, and pydefect 0.10.1 for the correction"}, "notes": ["VASP then ran HSE06 on six of the defect's structures and on the perfect cell, with the atoms held. Those are the states that were stable in r²SCAN or might become so, and the hybrid hasn't tested any other charge. The valence-band top is the perfect cell's highest level, moved by r²SCAN's step from its k-point to the true top, and the gap of 3.9 eV is HSE06's by our DFT code.", "Each charge's spin was chosen at a k-point that splits degenerate levels, and in PBEsol unless another came close there, so a higher one may be the true one. Only the nearest neighbours are listed, so longer bonds may be left out.", "The remaining notes are on the crystal's structure and ground state.", "The gap in r²SCAN is typically 20 to 30% too narrow, by our tests."], "caution": "Some of these results are doubtful; see the notes after them.", "structure": {"cell": {"a": 4.678}, "sites": [["Ge", "4a", 0, 0, 0], ["N", "8c", 0.4103, 0.4103, 0.4103]], "relaxed_in": "r²SCAN", "starting_structure": "a calculated one from the Open Quantum Materials Database"}, "values": {"host_band_gap_eV": 3.86, "stable_charges": [2, 1, 0, -1], "transition_levels": [{"charges": "+2/+1", "above_valence_band_eV": 0.09, "below_conduction_band_eV": 3.76}, {"charges": "+1/0", "above_valence_band_eV": 0.66, "below_conduction_band_eV": 3.2}, {"charges": "0/-1", "above_valence_band_eV": 0.93, "below_conduction_band_eV": 2.93}]}, "ground_state": {"method": "r²SCAN", "program": "our DFT code", "energy_above_hull_meV_per_atom": 325, "magnetic_order": "none"}, "notes_on_the_results": {"notes": ["Charges from +3 to −1 were calculated, in a supercell of 108 atoms whose images lie 10.5 Å apart. There, at one mean-value k-point, away from Γ, VASP relaxed 14 defect structures with PBEsol, and then, with r²SCAN, the best at each charge that the defect held. A relaxation stops, often at its first step in the second functional, once it is predicted to gain under 4 meV more in the first or 8 meV in the second, and that gain is counted. One that runs out of steps may have up to 50 meV left. The size correction (after Kumagai and Oba) uses a static permittivity of 14.8.", "As the Fermi level rises through the gap, the defect's charge goes from +2 to +1, then 0, then −1. (+2/+1) lies 0.09 eV above the valence-band top and 3.76 eV below the conduction-band bottom. (+1/0) lies 0.66 eV above the valence-band top and 3.20 eV below the conduction-band bottom. (0/−1) lies 0.93 eV above the valence-band top and 2.93 eV below the conduction-band bottom.", "Counting from the valence-band top, the study from r²SCAN's energies, in the same gap, has (+3/+2) at 0.08 eV; (+2/+1) at 0.32 eV; (+1/0) at 0.79 eV; (0/−1) at 1.09 eV.", "At a charge of −1, it has 1 N at 1.68 Å, where N had 1 N at 1.45 Å. At a charge of 0, with one unpaired electron and 44% of the atoms' spin on one Si, one Ge and two N, it has 1 N at 1.67 Å, where N had 1 N at 1.45 Å. At a charge of +1, with two unpaired electrons, it has 1 N at 1.64 Å, where N had 1 N at 1.45 Å. At a charge of +2, with one unpaired electron, it has 1 N at 1.62 Å, where N had 1 N at 1.45 Å.", "At a charge of −1, HSE06 leaves a force of 0.8 eV/Å, net of any in the perfect cell, on an atom, so that state might gain up to some tenths of an eV by relaxing.", "That near the valence-band top, and at so high a charge, (+2/+1) may not lie in the gap at all, given the error of the correction for the cell's size.", "HSE06 often makes so wide a gap too narrow, by a few tenths of an eV or, in the widest, by over 2 eV, so levels may lie further from one edge or both than is given, and one just inside the true gap may be missed."], "on_the_method": {"known_error": "Only two deep acceptors' levels were checked, which were 0.06 and 0.13 eV deeper than measured."}}, "run_times": {"this_property": ["Our DFT code, r²SCAN single point (12 atoms, 5×5×5 k-mesh): 8 s on 4 vCPUs (Intel Xeon).", "Our DFT code, HSE06 single point with band energies, 2 runs (12 atoms, 5×5×5 k-mesh): 10 s (bands at 1 k-point) and 20 s (bands at 2 k-points) on 16 vCPUs (Intel Xeon).", "Our DFT code, r²SCAN single point with band energies (12 atoms, 250 k-points, bands at 4 k-points): 6 s on 4 vCPUs (Intel Xeon 6975P-C).", "Our DFT code, r²SCAN DFPT Γ-point phonons, permittivity and Born charges with their ground state (12 atoms, 5×5×5 k-mesh, further k-points of its own for the field's response): 16 s on 16 vCPUs (AMD EPYC).", "pydefect, finite-size charge corrections, 34 runs: 2 to 6 s each on 4 vCPUs, summing to 95 s.", "Its runs, timed or not, include those on the perfect crystal, and the semilocal search for the defect's structures."]}}